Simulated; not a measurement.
{"formula": "FeS2", "space_group": "Pa-3", "property": "the elastic constants, and the bulk, shear and Young's moduli", "method": {"name": "small strains, starting from the crystal as relaxed in vdW-DF2", "program": "VASP 6.6.1", "run_in": "vdW-DF2", "as_run": ["VASP strained the relaxed crystal, in vdW-DF2."], "in_general": "The cell is strained slightly along each independent direction, its atoms are relaxed, and the elastic constants are read from the stresses, in the ground state's own method and magnetic order. The moduli are Hill's means for a dense polycrystal at 0 K. They say how a perfect crystal gives at first, and nothing of when it yields or breaks. Our DFT code, VASP or ABINIT gives the forces and stresses, and our own scripts fit the constants to them. Outside our DFT code they also relax the atoms, and they correct VASP's stress for its cutoff."}, "notes": ["VASP strained the relaxed crystal, in vdW-DF2."], "structure": {"cell": {"a": 5.62}, "sites": [["Fe", "4a", 0, 0, 0], ["S", "8c", 0.3845, 0.3845, 0.3845]], "relaxed_in": "vdW-DF2", "starting_structure": "a measured one from the Crystallography Open Database"}, "values": {"bulk_modulus_in_GPa": 113, "shear_modulus_in_GPa": 100, "Young's_modulus_in_GPa": 232}, "notes_on_the_results": {"notes": ["Elastic constants in GPa (atoms relaxed under strains of about 1%): C₁₁ = 285, C₁₂ = 27.0, C₄₄ = 84.4.", "A polycrystal, by Hill's mean: bulk modulus 113 GPa, shear modulus 100 GPa, Young's modulus 232 GPa, Poisson's ratio 0.16."]}, "run_times": {"this_calculation": ["The learned potential PET-OMat, finite-difference Hessian to precondition DFT's relaxation, 2 runs (12 atoms): 9 s each on 4 vCPUs (Intel Xeon).", "VASP, vdW-DF2 relaxation in a fixed cell for the elastic constants, 2 runs (12 atoms, 432 k-points, 2 steps): 5.5 to 9.7 min each on 16 vCPUs.", "Together these used 4.1 vCPU-hours."]}}